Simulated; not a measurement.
{"formula": "Tl2NdBiS4", "space_group": "P2/m", "property": "band gap", "method": {"name": "HSE06, without phonons or spin–orbit coupling", "program": "Our DFT code (and our DFT code for the ground state's spin–orbit coupling)", "known_error": "We have no test on a narrow gap among heavy atoms with 4f electrons in the core, and in our tests on 56 compounds of Tl, Pb or Bi, HSE06 without spin–orbit coupling missed the measured gap by 0.5 eV on average, and was usually too wide."}, "notes": ["Real 4f levels can lie within the gap, and absorb light below it.", "Coordinates of k are in the reciprocal axes of the conventional cell.", "The remaining notes are on the crystal's structure and ground state.", "Nd is calculated as trivalent, with its 4f electrons held in the core, so their moment and levels are left out. Its PAW file is pslibrary's, regenerated with an added f projector that was set by agreement with VASP.", "The ground state's two gaps alone don't show whether spin–orbit coupling has inverted the bands."], "caution": "Some of these results are doubtful; see the notes after them.", "structure": {"cell": {"a": 7.15, "b": 4.119, "c": 7.768, "beta": 107.84}, "sites": [["Tl", "1a", 0, 0, 0], ["Tl", "1e", 0.5, 0.5, 0], ["Nd", "1f", 0, 0.5, 0.5], ["Bi", "1g", 0.5, 0, 0.5], ["S", "2m", 0.237, 0, 0.7087], ["S", "2n", 0.2635, 0.5, 0.2898]], "relaxed_in": "r²SCAN+rVV10", "starting_structure": "a calculated one from the Alexandria database"}, "values": {"band_gap_eV": 1.36, "gap_type": "indirect", "valence_top_at": "zone-boundary point k = (0, 0, 0.5)", "conduction_bottom_at": "zone-boundary point k = (0.5, 0.5, −0.5)", "least_direct_gap_eV": 1.74, "least_direct_gap_at": "Γ", "band_gap_with_spin_orbit_eV": null}, "ground_state": {"method": "r²SCAN+rVV10", "program": "Our DFT code, and our DFT code for spin–orbit coupling", "energy_above_hull_meV_per_atom": 2, "band_gap_eV": 1.04, "band_gap_with_spin_orbit_eV": 0.49, "magnetic_order_without_4f_moments": "none"}, "notes_on_the_results": {"notes": ["The gap with spin–orbit coupling isn't calculated in HSE06, since the build that ran it can't add the coupling with 4f electrons in the core. The change that the coupling makes in the ground state's gap can't stand in for HSE06's, since that gap is closed or may be inverted.", "Spin–orbit coupling, which is left out, may narrow this gap, or close or invert one so narrow.", "The remaining notes are on the crystal's structure and ground state.", "The earlier builds can't add it with PAW files that hold 4f electrons in the core. The two runs' gaps are 0.49 eV with the coupling and 1.04 eV without it. The gap with the coupling is given as it stands, so its difference from the ground state's own gap includes the change of PAW data."]}, "run_times": {"this_property": ["Our DFT code, HSE06 single point with band energies (8 atoms, 72 k-points, bands at 3 k-points): 1.8 min on 16 vCPUs (Intel Xeon)."]}}